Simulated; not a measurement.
{"formula": "AgGa3Al3", "space_group": "P-1", "property": "relaxed structure and formation energy", "method": {"name": "r²SCAN", "program": "dft", "known_error": "On alloys and other crystals with few anions or none in our tests, it missed measured formation enthalpies by 0.05 eV per atom and volumes by 1.5% on average. Its competing phases and elements may have used any of our builds. Put on one zero, their energies agreed within 0.13 meV per atom in nine of ten, but about one magnetic run in fifty ended in another state."}, "notes": ["A learned potential took the relaxation's first steps, and DFT finished it. No distortion of lower symmetry was looked for, except any that an order of spins or orbitals brings, so the crystal may be unstable against one.", "The hull is built from a list of measured and predicted phases of these elements, in the same method. Most of those were relaxed by a learned potential and then loosely by DFT, which in a few left the potential's cell as it was.", "In our tests the cohesive energies of 22 transition metals missed by 0.4 eV per atom on average, and a compound carries its elements' errors in proportion.", "The states at the Fermi level are averaged over about 0.1 eV.", "A label such as Ga1 counts that element's sites, in the structure's order.", "The formation energy is relative to fcc Ag, α-Ga and fcc Al.", "Our list of phases has no other structure of this formula, so none was compared."], "values": {"formation_energy_eV_per_atom": 0.095, "energy_above_hull_meV_per_atom": 107, "cohesive_energy_eV_per_atom": 3.07, "band_gap_eV": 0.0, "states_at_fermi_level_per_eV_per_atom": 0.34, "unenhanced_sommerfeld_coefficient_mJ_per_K2_per_mol_of_atoms": 0.81, "density_g_per_cm3": 5.63, "volume_Å3_per_atom": 16.76, "magnetic_order": "none", "dimensions_of_bonding": 3, "is_polar": false, "nearest_neighbours_Å": {"Ag–Al": 2.79, "Ga–Al": 2.79, "Ga–Ga": 2.81}, "neighbours": {"Ag": "8 Al at 2.79 to 3.08 Å and 4 Ga at 2.81 to 2.92 Å [cuboctahedron]", "Ga1": "7 Ga at 2.81 to 3.01 Å, 4 Al at 2.85 to 2.95 Å and 1 Ag at 2.86 Å [cuboctahedron]", "Ga2": "6 Al at 2.80 to 2.94 Å, 5 Ga at 2.81 to 3.01 Å and 1 Ag at 2.81 Å [cuboctahedron]", "Ga3": "5 Al at 2.79 to 2.90 Å, 5 Ga at 2.85 to 3.01 Å and 2 Ag at 2.88 and 2.92 Å [cuboctahedron]", "Al1": "5 Ga at 2.80 to 2.95 Å, 4 Al (2 at 2.83, 1 at 2.85 and 1 at 2.88 Å) and 3 Ag (1 at 2.85, 1 at 2.86 and 1 at 3.08 Å) [cuboctahedron]", "Al2": "5 Ga at 2.79 to 2.94 Å, 2 Ag at 2.80 and 2.89 Å and 5 Al at 2.83 to 2.90 Å [cuboctahedron]", "Al3": "3 Ag (1 at 2.79, 1 at 2.84 and 1 at 2.89 Å), 5 Ga at 2.82 to 2.89 Å and 4 Al (1 at 2.88, 2 at 2.89 and 1 at 2.99 Å) [cuboctahedron]"}, "lowest_mixture_of_other_formulas": [{"formula": "Ga", "share_of_atoms": 0.429}, {"formula": "AgAl", "space_group": "Pmmn", "share_of_atoms": 0.286, "formation_energy_eV_per_atom": -0.043, "structure_is_from": "Alexandria"}, {"formula": "Al", "share_of_atoms": 0.286}], "energy_above_that_mixture_meV_per_atom": 107}, "structure": {"cell": {"a": 5.031, "b": 7.631, "c": 7.447, "alpha": 60.75, "beta": 70.69, "gamma": 76.99}, "sites": [["Ag", "2i", 0.2273, 0.3077, 0.2979], ["Ga", "2i", 0.2395, 0.0262, 0.1462], ["Ga", "2i", 0.2592, 0.1821, 0.7139], ["Ga", "2i", 0.2618, 0.7356, 0.0042], ["Al", "2i", 0.2485, 0.4622, 0.8576], ["Al", "2i", 0.2529, 0.6023, 0.4273], ["Al", "2i", 0.257, 0.8883, 0.5757]], "relaxed_in": "r²SCAN", "before_relaxation": {"source": "a calculated one from the Alexandria database", "space_group": "P-1", "cell": {"a": 5.069, "b": 7.473, "c": 7.681, "alpha": 63.31, "beta": 71.29, "gamma": 80.75}, "sites": [["Ag", "2i", 0.2309, 0.3134, 0.2992], ["Ga", "2i", 0.2414, 0.03, 0.1485], ["Ga", "2i", 0.2593, 0.1833, 0.711], ["Ga", "2i", 0.2616, 0.7377, 0.0076], ["Al", "2i", 0.2476, 0.4665, 0.8542], ["Al", "2i", 0.2531, 0.6021, 0.4301], ["Al", "2i", 0.2586, 0.8884, 0.5748]]}}, "notes_on_the_results": {"notes": ["No moments survive from a start with parallel spins."]}, "run_times": {"relaxation_and_ground_state": ["The learned potential PET-MAD, first guess at the structure, which DFT may not use (14 atoms): 11 s on 4 vCPUs (AMD EPYC).", "r²SCAN single point (14 atoms, 45 k-points, spin-polarised): 19 s on 4 vCPUs (AMD EPYC).", "r²SCAN single point, 3 runs (14 atoms): from 7 s (160 k-points, light settings) to 17 s (420 k-points) on 16 vCPUs (AMD EPYC), summing to 37 s.", "r²SCAN relaxation, 2 runs (14 atoms): 41 s (200 k-points, 11 steps) and 47 s (420 k-points, 8 steps) on 16 vCPUs (AMD EPYC).", "r²SCAN single point with band energies (14 atoms, 210 k-points, bands at 517 k-points): 28 s on 16 vCPUs (AMD EPYC).", "Together these used 43 vCPU-minutes."]}}